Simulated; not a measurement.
{"formula": "RhPt3", "space_group": "Pm-3m", "property": "magnetic ground state among collinear orders", "method": {"name": "r²SCAN", "program": "dft", "known_error": "On metals with no moment on V to Ni or in an f shell in our tests, it told rightly whether a magnet has a net moment or is an antiferromagnet in 4 of 7, gave moments to 7 of 18 that have no magnetic order, and made weak magnets' moments several times too large. Its competing phases and elements may have used any of our builds. Put on one zero, their energies agreed within 0.13 meV per atom in nine of ten, but about one magnetic run in fifty ended in another state."}, "notes": ["The moments are spins alone, and a site's is that within a sphere whose radius is about 0.4 of its atom's shortest bond.", "The values with spin–orbit coupling rest on a further run, with no atom moved and the spins started along c. All the others leave it out.", "The magnetic orders were compared without spin–orbit coupling, which is strong on Rh, and can change which is lowest."], "caution": "Some of these results are doubtful; see the notes after them.", "values": {"magnetic_order": "ferromagnetic", "kind_of_order_is_decided_in_this_method": true, "net_moment_μB_per_formula_unit": 2.06, "magnetisation_T": 0.4, "site_moments_μB": {"Rh": 0.84, "Pt": 0.43}, "spin_polarisation_at_fermi_level_percent": -3, "with_spin_orbit": {"sizes_of_spin_moments_μB": {"Rh": 0.34, "Pt": 0.17}, "net_spin_moment_μB_per_formula_unit": 0.83}, "without_it_on_the_same_k_points": {"sizes_of_spin_moments_μB": {"Rh": 0.74, "Pt": 0.38}, "net_spin_moment_μB_per_formula_unit": 1.81}, "list_of_orders": [{"order": "parallel spins", "energy_meV_per_magnetic_atom": 0}, {"order": "spins opposed in 1/3 of the Rh–Rh pairs at 3.91 Å (0.3 μB on Rh and no moment on Pt)", "energy_meV_per_magnetic_atom": 5.3}, {"order": "no moments", "energy_meV_per_magnetic_atom": 6.6}]}, "structure": {"cell": {"a": 3.913}, "sites": [["Rh", "1a", 0, 0, 0], ["Pt", "3c", 0, 0.5, 0.5]], "relaxed_in": "r²SCAN", "starting_structure": "a calculated one from the Materials Project"}, "ground_state": {"method": "r²SCAN", "program": "dft", "energy_above_hull_meV_per_atom": 10}, "notes_on_the_results": {"notes": ["By their coarse meshes of k-points, the list's energies can be several meV off.", "The polarisation is averaged over about 0.1 eV, and is negative since it favours the minority spin.", "The crystal lies 10 meV per atom above another structure of this formula, one from the Materials Project in space group I4/mmm.", "DFT often gives a metal weak moments that the real one lacks, so this one's may not be real.", "This is the lowest state found from ten collinear starts. The list's distances and energies, per Rh or Pt atom, are from rougher runs with fewer k-points, on the structure relaxed from parallel spins. With the two compared states relaxed and with the full k-points, the best other state, which has no moments, lies 4.9 meV per Rh or Pt atom higher."]}}